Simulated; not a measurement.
{"material": "amorphous SiO₂/largely crystalline HfO₂ with an oxide layer of 50% Ra and 50% Th", "family": "dipole layers between amorphous silica and largely crystalline hafnia", "design": {"dopant": "Ra", "codopant": "Th", "share": 50}, "added_cations_1e14_per_cm2": {"Ra": 3.63, "Th": 3.63}, "method": "Learned potentials made this structure. NEP89 quenched the two films, and PET-MAD relaxed them, and then, with every mass set to 25 u, melted the middle of the stack at 5000 K, held it at 3200 K for 4.5 ps, cooled it to 1400 K in 9 ps and then to 100 K, and relaxed it. r²SCAN at 500 eV (PAW, Γ point, dipole correction) then relaxed it for up to 12 steps, towards 0.12 eV/Å. Atoms tagged 0 stayed where the potentials put them, and those tagged 2 moved as one body. The undoped stacks' and crystalline oxides' values were calculated beforehand in the DFT code, with the same PAW files. A threshold shift is the vacuum step of a blank, which is the same stack with a layer of HfO₂, less this stack's.", "check_against_measurements": "This method missed its check: for six elements, differences between mean shifts were 0.32 V off, where 0.25 was allowed and predicting no change gives 0.44. That supports a large change's direction, and not its size. The other quantities are unchecked. No measured shift was compared for Ra. No measured shift was compared for Th.", "limits": "There is no silicon channel, gate metal or fixed charge, and the layer was put at the interface by hand. The potentials have no explicit long-range electrostatics. PET-MAD's energies favour large dipoles more than r²SCAN's do, so it probably exaggerates differences between layers. The slab's free faces can set its gap. The melt's height is fixed by an assumed volume for each oxide, which the added thickness mostly repeats.", "note": "This is one small glass. Its step scatters from glass to glass by 0.6 to 1.2 V, depending on the layer, so only the mean of many is a prediction. A state's shares are as the DFT code divides it among the atoms, and another division would give other shares.", "zero_of_the_shifts": "The blank only adds HfO₂ to HfO₂, which should shift nothing, yet its vacuum step lies 0.26 ± 0.05 V from that of the stack with no layer, for an unknown cause. So the zero of these shifts is unsure by about that much, and those from the blank were mostly more negative than the measured ones.", "threshold_shift_of_all_cells_V": {"mean": -0.759, "standard_error": 0.076, "cells": 128, "mean_from_the_stack_with_no_layer": -0.494}, "r2SCAN": {"vacuum_step_hafnia_less_silica_eV": -2.498, "slab_gap_eV": 3.302, "highest_filled_state_shares": {"O": 0.89, "Si": 0.05, "Hf": 0.0, "Th": 0.0, "Ra": 0.06}, "lowest_empty_state_shares": {"O": 0.4, "Si": 0.0, "Hf": 0.6, "Th": 0.0, "Ra": 0.0}, "threshold_shift_V": 0.821, "largest_force_left_eV_per_angstrom": 0.1, "dopants": {"Ra": {"effective_coordination_number": 5.73, "oxygen_bond_angstrom": 2.771, "share_of_its_oxygens_on_Si": 0.35, "share_of_its_oxygens_on_Hf": 0.6}, "Th": {"effective_coordination_number": 5.25, "oxygen_bond_angstrom": 2.314, "share_of_its_oxygens_on_Si": 0.47, "share_of_its_oxygens_on_Hf": 0.41}}, "Si_O_Si_bridges": 43, "oxygens_on_one_Si": 10, "O_O_bonds": 0}, "structure_from_the_learned_potentials": {"cell_angstrom": [10.5, 10.5, 30.0], "elements": "O O O O Si O O Si Si Si O O Si O O O O Si Si O O O O O Si Si O Si O O O O O Si Si Si O Si Si Si Si O O O O O O Si O O O O O O O O O O Si Si Si O O Si O O Si O O O Si O O O Hf O O Hf O O O Hf O O Hf O Hf Hf O O O O Hf Hf Hf O O O Hf Hf O O O O O O O Hf Hf Hf Hf O O Hf Hf O O O O Hf O O Hf Hf O Hf O Hf O O O Hf O O O O O O Hf O O O O O Th Ra Th Ra O O O Ra Th O Ra O O Th O O O O O O", "tags": "01001011111001110110111010011010100000000111001001101010000100000110111021211212122221222112111221122222221111111222111112112112121212122222121111111111111111111111", "positions_angstrom": [[6.782, 2.084, 7.436], [10.319, 9.416, 11.783], [2.41, 1.189, 8.234], [6.141, 0.869, 5.197], [0.045, 7.841, 11.524], [6.708, 7.78, 6.465], [4.296, 7.434, 11.911], [10.31, 0.528, 11.396], [9.562, 6.408, 9.036], [4.36, 8.818, 12.74], [4.825, 4.837, 12.009], [4.824, 8.987, 5.318], [7.979, 6.825, 6.883], [5.291, 2.125, 11.949], [4.882, 6.126, 9.696], [8.654, 5.598, 10.121], [10.348, 5.186, 8.118], [2.39, 0.49, 9.679], [8.183, 5.946, 11.627], [9.706, 1.882, 7.839], [1.188, 0.869, 10.672], [2.866, 8.981, 13.436], [6.718, 6.635, 11.628], [5.014, 4.557, 7.634], [5.896, 0.665, 11.465], [10.426, 5.354, 6.503], [1.465, 5.712, 6.051], [2.224, 3.003, 13.811], [2.192, 9.405, 9.266], [2.702, 5.34, 8.329], [0.012, 7.343, 9.99], [10.083, 3.88, 5.947], [5.511, 0.625, 17.434], [9.359, 0.531, 8.673], [7.016, 2.098, 5.824], [4.957, 0.007, 5.925], [5.346, 5.989, 5.375], [6.513, 0.741, 8.294], [1.21, 9.049, 7.957], [5.143, 7.518, 5.985], [9.977, 2.309, 6.293], [5.458, 8.728, 13.943], [9.998, 1.402, 12.677], [0.851, 3.918, 13.954], [9.336, 6.486, 6.008], [7.905, 10.429, 8.312], [3.597, 1.198, 10.427], [2.366, 6.455, 7.202], [0.948, 1.643, 5.958], [4.795, 9.965, 11.718], [6.189, 0.885, 9.874], [7.331, 5.355, 7.072], [9.154, 7.22, 12.226], [8.602, 1.874, 5.484], [3.918, 3.628, 9.91], [1.222, 7.476, 7.747], [6.362, 3.542, 5.424], [3.753, 7.246, 6.848], [2.174, 0.802, 6.638], [5.142, 6.201, 11.29], [5.979, 4.816, 6.353], [10.334, 9.829, 8.232], [5.356, 10.391, 7.522], [4.13, 4.898, 8.95], [1.809, 9.721, 6.61], [1.298, 7.164, 12.297], [3.909, 2.622, 11.194], [3.577, 0.885, 5.817], [9.228, 0.82, 10.243], [8.465, 4.823, 12.72], [2.046, 7.557, 13.755], [8.545, 7.534, 8.203], [7.679, 5.724, 22.977], [9.576, 4.271, 20.318], [2.427, 6.843, 23.273], [2.405, 1.867, 21.219], [4.097, 1.609, 19.397], [9.429, 1.592, 23.275], [5.885, 6.011, 17.047], [7.677, 8.25, 22.785], [9.439, 1.83, 21.108], [4.177, 4.26, 24.373], [4.169, 3.003, 22.79], [5.927, 8.216, 24.736], [2.427, 1.594, 23.275], [1.136, 7.3, 18.928], [5.929, 6.842, 23.268], [4.176, 9.509, 24.371], [2.43, 5.409, 24.803], [7.252, 7.41, 18.821], [0.676, 7.666, 14.664], [0.674, 8.25, 22.787], [7.551, 8.373, 20.521], [2.246, 0.562, 19.522], [4.195, 3.184, 20.688], [5.93, 5.408, 24.797], [0.675, 3.0, 22.792], [0.288, 9.972, 19.595], [6.102, 0.758, 19.232], [5.928, 1.592, 23.273], [9.428, 2.965, 24.745], [2.425, 8.216, 24.743], [5.927, 0.156, 24.8], [2.428, 0.158, 24.801], [4.177, 0.477, 22.981], [7.677, 3.0, 22.789], [5.935, 7.071, 21.067], [7.546, 7.041, 16.74], [7.649, 3.412, 20.658], [0.728, 3.253, 20.791], [4.17, 8.242, 20.716], [7.922, 6.804, 14.713], [5.991, 1.919, 21.095], [0.677, 9.505, 24.372], [7.678, 9.504, 24.37], [9.428, 0.155, 24.802], [2.42, 6.984, 21.138], [9.441, 6.286, 16.867], [1.25, 4.585, 18.222], [9.438, 0.993, 19.192], [9.38, 7.582, 20.988], [7.678, 0.475, 22.983], [2.458, 5.769, 19.295], [5.84, 5.764, 19.143], [9.427, 8.213, 24.739], [0.767, 8.265, 20.607], [7.992, 10.072, 19.494], [7.679, 4.258, 24.37], [4.148, 4.484, 18.927], [9.426, 5.407, 24.799], [2.584, 9.491, 20.684], [0.678, 4.257, 24.376], [7.163, 8.839, 16.149], [5.926, 2.968, 24.741], [4.095, 7.113, 19.034], [0.678, 0.474, 22.982], [0.68, 5.722, 22.983], [2.426, 2.967, 24.747], [9.43, 6.841, 23.27], [4.169, 8.252, 22.787], [7.692, 2.141, 19.092], [4.177, 5.726, 22.982], [9.104, 3.883, 15.617], [2.393, 4.391, 20.794], [7.744, 9.048, 13.837], [4.466, 8.962, 16.5], [9.939, 1.835, 14.801], [5.29, 5.191, 14.385], [5.88, 4.427, 20.796], [0.82, 2.041, 19.209], [7.134, 0.171, 12.407], [0.259, 8.971, 16.828], [9.547, 4.226, 17.839], [3.056, 6.588, 14.498], [3.25, 2.535, 16.937], [9.234, 10.228, 14.905], [5.598, 9.54, 20.223], [9.862, 5.619, 14.347], [9.715, 1.624, 17.277], [2.44, 10.458, 17.67], [1.695, 1.663, 14.674], [2.7, 2.861, 12.264], [3.466, 3.528, 14.684], [7.535, 4.694, 18.869]]}, "structure_after_r2SCAN": {"cell_angstrom": [10.5, 10.5, 30.0], "elements": "O O O O Si O O Si Si Si O O Si O O O O Si Si O O O O O Si Si O Si O O O O O Si Si Si O Si Si Si Si O O O O O O Si O O O O O O O O O O Si Si Si O O Si O O Si O O O Si O O O Hf O O Hf O O O Hf O O Hf O Hf Hf O O O O Hf Hf Hf O O O Hf Hf O O O O O O O Hf Hf Hf Hf O O Hf Hf O O O O Hf O O Hf Hf O Hf O Hf O O O Hf O O O O O O Hf O O O O O Th Ra Th Ra O O O Ra Th O Ra O O Th O O O O O O", "tags": "01001011111001110110111010011010100000000111001001101010000100000110111021211212122221222112111221122222221111111222111112112112121212122222121111111111111111111111", "positions_angstrom": [[6.782, 2.084, 7.436], [10.328, 9.452, 11.759], [2.41, 1.189, 8.234], [6.141, 0.869, 5.197], [0.062, 7.88, 11.495], [6.708, 7.78, 6.465], [4.343, 7.367, 12.038], [10.322, 0.57, 11.382], [9.571, 6.409, 9.03], [4.427, 8.837, 12.722], [4.923, 4.797, 12.018], [4.824, 8.987, 5.318], [7.979, 6.825, 6.883], [5.308, 2.092, 11.966], [4.848, 6.142, 9.711], [8.675, 5.598, 10.123], [10.348, 5.186, 8.118], [2.401, 0.498, 9.68], [8.208, 5.964, 11.622], [9.706, 1.882, 7.839], [1.186, 0.903, 10.639], [2.901, 9.13, 13.306], [6.746, 6.649, 11.598], [5.014, 4.557, 7.634], [5.942, 0.668, 11.449], [10.426, 5.354, 6.503], [1.465, 5.712, 6.051], [2.296, 3.202, 13.801], [2.195, 9.41, 9.268], [2.702, 5.34, 8.329], [0.028, 7.352, 9.976], [10.083, 3.88, 5.947], [5.799, 0.651, 17.461], [9.359, 0.531, 8.673], [7.016, 2.098, 5.824], [4.957, 0.007, 5.925], [5.346, 5.989, 5.375], [6.513, 0.741, 8.294], [1.21, 9.049, 7.957], [5.143, 7.518, 5.985], [9.977, 2.309, 6.293], [5.506, 8.782, 13.952], [10.052, 1.441, 12.672], [0.881, 4.057, 13.845], [9.336, 6.486, 6.008], [7.905, 10.429, 8.312], [3.602, 1.193, 10.456], [2.366, 6.455, 7.202], [0.948, 1.643, 5.958], [4.906, 9.901, 11.635], [6.205, 0.92, 9.864], [7.331, 5.355, 7.072], [9.181, 7.25, 12.197], [8.602, 1.874, 5.484], [3.952, 3.615, 9.899], [1.222, 7.476, 7.747], [6.362, 3.542, 5.424], [3.753, 7.246, 6.848], [2.174, 0.802, 6.638], [5.178, 6.166, 11.292], [5.979, 4.816, 6.353], [10.334, 9.829, 8.232], [5.356, 10.391, 7.522], [4.13, 4.898, 8.95], [1.809, 9.721, 6.61], [1.336, 7.239, 12.283], [3.948, 2.632, 11.204], [3.577, 0.885, 5.817], [9.22, 0.83, 10.242], [8.524, 4.883, 12.748], [1.949, 7.836, 13.741], [8.545, 7.534, 8.203], [7.859, 5.991, 22.969], [9.639, 4.478, 20.424], [2.607, 7.11, 23.266], [2.576, 2.113, 21.192], [4.292, 1.828, 19.353], [9.609, 1.858, 23.267], [5.992, 6.267, 17.066], [7.857, 8.517, 22.777], [9.63, 2.03, 21.113], [4.357, 4.526, 24.366], [4.349, 3.27, 22.782], [6.108, 8.482, 24.728], [2.607, 1.861, 23.267], [1.352, 7.516, 18.933], [6.109, 7.108, 23.26], [4.357, 9.775, 24.363], [2.61, 5.676, 24.795], [7.454, 7.556, 18.86], [0.483, 8.015, 14.469], [0.854, 8.516, 22.779], [7.731, 8.559, 20.522], [2.411, 0.799, 19.463], [4.352, 3.395, 20.662], [6.111, 5.674, 24.789], [0.856, 3.267, 22.784], [0.475, 10.165, 19.554], [6.302, 0.927, 19.253], [6.109, 1.859, 23.265], [9.608, 3.231, 24.737], [2.605, 8.483, 24.735], [6.108, 0.423, 24.792], [2.609, 0.425, 24.793], [4.357, 0.744, 22.973], [7.857, 3.266, 22.781], [6.1, 7.289, 21.09], [7.723, 7.173, 16.755], [7.792, 3.616, 20.663], [0.914, 3.545, 20.705], [4.356, 8.496, 20.716], [7.977, 6.859, 14.745], [6.153, 2.135, 21.117], [0.858, 9.772, 24.364], [7.858, 9.771, 24.362], [9.609, 0.421, 24.794], [2.606, 7.226, 21.153], [9.629, 6.409, 16.878], [1.217, 4.743, 18.753], [9.611, 1.168, 19.204], [9.575, 7.801, 21.01], [7.858, 0.742, 22.975], [2.642, 5.971, 19.41], [5.987, 5.982, 19.139], [9.607, 8.48, 24.732], [0.953, 8.498, 20.572], [8.175, 10.252, 19.534], [7.86, 4.525, 24.362], [4.268, 4.698, 18.932], [9.607, 5.674, 24.791], [2.774, 9.729, 20.639], [0.858, 4.523, 24.368], [7.336, 8.943, 16.163], [6.107, 3.234, 24.733], [4.279, 7.351, 19.061], [0.858, 0.74, 22.974], [0.86, 5.989, 22.975], [2.607, 3.234, 24.739], [9.61, 7.108, 23.262], [4.349, 8.519, 22.779], [7.863, 2.336, 19.093], [4.357, 5.993, 22.974], [9.282, 4.012, 15.662], [2.636, 4.642, 20.948], [7.856, 9.162, 13.863], [4.573, 8.926, 16.534], [10.07, 1.951, 14.793], [5.203, 5.654, 14.378], [6.036, 4.65, 20.784], [0.962, 2.228, 19.194], [7.184, 0.218, 12.405], [0.434, 9.152, 16.812], [9.643, 4.352, 17.854], [2.841, 6.974, 14.74], [3.872, 2.411, 16.688], [9.263, 10.418, 14.939], [5.813, 9.756, 20.296], [9.94, 5.757, 14.306], [9.838, 1.741, 17.285], [2.664, 10.635, 17.661], [1.824, 1.859, 14.683], [2.756, 2.922, 12.272], [3.463, 3.86, 14.664], [7.65, 4.859, 18.806]]}, "run_times": ["melt and quench of 2 cells with the learned potential PET-MAD, 64 runs (164 atoms): 2,146 to 8,077 s each on 4 vCPUs (AMD EPYC, Intel Xeon).", "r²SCAN relaxation, 128 runs (164 atoms): 296 to 2,464 s each on 16 vCPUs (AMD EPYC, Intel Xeon).", "HSE06 single point, 4 runs (164 atoms): 992 to 1,272 s each on 16 vCPUs (Intel Xeon)."]}